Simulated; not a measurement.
{"formula": "Ag2HgSiSe2S2", "space_group": "C2", "property": "dielectric response", "method": {"name": "r²SCAN perturbation theory, at 0 K", "program": "dft"}, "notes": ["In our tests on crystals that have gaps under 1.5 eV and no Pb or Bi, the electronic permittivity was up to 40% off.", "The indices and the reflectance, at normal incidence, hold well below the gap and above the vibrations, and the polarisability is by Clausius and Mossotti's relation. A single permittivity is a mean over directions, and the single index and the reflectance follow from the mean electronic permittivity. The principal indices are listed lowest first, and the birefringence is their spread.", "Tensors have x along a and y in the plane of a and b, and a Born tensor is that of the atom at its site's listed position, with a row for each direction of the field.", "The listed frequencies are harmonic, at Γ and transverse, with each degenerate set given once. Stability away from Γ wasn't calculated.", "The static permittivity is for a cell that keeps its shape, so it leaves out any part from a piezoelectric strain.", "The values leave out spin–orbit coupling.", "The remaining notes are on the crystal's structure and ground state.", "r²SCAN puts Cu's and Ag's filled d levels too high, so such a compound's gap is typically 0.6 to 1.1 eV too narrow, and can close."], "caution": "Some of these results are doubtful; see the notes after them.", "values": {"static_permittivity": 14.0, "electronic_permittivity": 7.66, "ionic_permittivity": 6.38, "refractive_index": 2.77, "principal_refractive_indices": [2.69, 2.803, 2.81], "birefringence": 0.12, "reflectance_below_the_gap": 0.22, "electronic_polarisability_Å3_per_formula_unit": 31.5, "static_permittivity_tensor": [[10.6, 0, -1.0], [0, 16.8, 0], [-1.0, 0, 14.8]], "electronic_permittivity_tensor": [[7.34, 0, -0.24], [0, 7.86, 0], [-0.24, 0, 7.8]], "born_charges_e": [{"site": "Ag", "mean": 1.15, "tensor": [[1.22, 0.1, 0.14], [-0.04, 1.06, 0.1], [0.02, -0.04, 1.17]]}, {"site": "Hg", "mean": 2.72, "tensor": [[2.19, 0, -0.5], [0, 3.25, 0], [-0.71, 0, 2.73]]}, {"site": "Si", "mean": 2.88, "tensor": [[2.59, 0, -0.69], [0, 3.06, 0], [-0.12, 0, 2.98]]}, {"site": "Se", "mean": -1.82, "tensor": [[-1.49, -0.2, 0.06], [-0.02, -1.81, 0.78], [-0.18, 0.84, -2.15]]}, {"site": "S", "mean": -2.13, "tensor": [[-2.12, -0.58, 0.4], [-0.99, -2.4, 0.81], [0.57, 0.79, -1.88]]}], "infrared_active_frequencies_cm-1": [23, 24, 43, 44, 57, 63, 107, 111, 130, 151, 163, 171, 196, 234, 237, 243, 252, 296, 383, 444, 503], "permittivity_that_each_adds": [0.72, 0.79, 0.56, 0.35, 0.19, 0.01, 1.16, 0.72, 0.75, 0.06, 0.04, 0.0, 0.0, 0.02, 0.1, 0.02, 0.06, 0.03, 0.28, 0.3, 0.22], "other_optical_frequencies_cm-1": [], "highest_polar_longitudinal_frequency_cm-1": 524}, "structure": {"cell": {"a": 13.01, "b": 5.686, "c": 5.719, "beta": 115.34}, "sites": [["Ag", "4c", 0.2474, 0, 0.2932], ["Hg", "2a", 0, 0.567, 0], ["Si", "2b", 0, 0.0476, 0.5], ["Se", "4c", 0.1254, 0.8135, 0.8263], ["S", "4c", 0.1044, 0.2489, 0.3724]], "relaxed_in": "r²SCAN", "starting_structure": "a calculated one from the Open Quantum Materials Database"}, "ground_state": {"method": "r²SCAN", "program": "dft", "energy_above_hull_meV_per_atom": 37, "magnetic_order": "none"}, "notes_on_the_results": {"notes": ["The k-mesh may be coarse for the vibrations. It wasn't refined further, since a small error in their forces would change the static permittivity by under 4%.", "The least direct gap is only 0.82 eV in r²SCAN, whose gaps are usually too narrow, so the electronic permittivity and the figures that follow from it may be too large. In our tests r²SCAN's ε∞ was 7% above measurement in GaAs, but 29% in Cu₂O, whose band edge has d states.", "Of the 6.38 that the ions add to the mean permittivity, 1.16 comes from the vibration at 107 cm⁻¹ (kinetic energy 47% Se, 26% Ag and 15% Hg), 0.79 from that at 24 cm⁻¹ (44% Hg, 43% Ag and 10% Se) and 0.75 from that at 130 cm⁻¹ (40% Se, 29% Ag, 12% S and 12% Hg). The lowest vibration that adds 0.1 or more is at 23 cm⁻¹ (46% Hg, 38% Ag and 13% Se), and adds 0.72. The polar vibrations' mean frequency, weighted by what each adds and taken over inverse squares, is 43 cm⁻¹.", "The lowest optical vibration's kinetic energy is 46% Hg, 38% Ag and 13% Se, and the highest one's 64% Si and 36% S."], "on_the_method": {"known_error": "In our tests against measurements, in r²SCAN, electronic permittivities over 5, in transition metals' compounds, were typically 16% too high (12 crystals), and static ones under 20 in those compounds were 13% off (10, mostly measured at room temperature)."}}, "run_times": {"this_property": ["r²SCAN DFPT Γ-point phonons, permittivity and Born charges with their ground state (8 atoms, 128 k-points, 784-point k-mesh for the density and further k-points of its own for the field's response): 5.1 min on 16 vCPUs (AMD EPYC)."]}}